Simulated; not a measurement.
{"formula": "La3HfBi5", "space_group": "P6_3/mcm", "property": "dilute substitutional solute", "of": {"solute": "In"}, "method": {"name": "r²SCAN+rVV10 supercell, relaxed in a fixed cell and corrected for its strain", "program": "dft", "known_error": "In pure non-magnetic metals, plain r²SCAN missed 22 measured heats of solution by 0.13 eV on average and up to 0.5, 32 changes of volume by 0.6 Å³ and up to 3.8, with transition metals' the worst, and 18 bindings with a vacancy by 0.07 eV and up to 0.2, and all three heats at saturation were 0.3 to 0.7 eV too high; no compound was checked."}, "notes": ["One atom of In took the place of one of Bi or La or Hf in a supercell of 54 atoms that repeats every 9.8 Å, and the atoms were relaxed in the fixed cell. Each of four unlike sites was calculated.", "An element's sites are numbered in the order in which the structure lists them.", "The values leave out spin–orbit coupling."], "structure": {"cell": {"a": 9.812, "c": 6.507}, "sites": [["La", "6g", 0.3811, 0, 0.25], ["Hf", "2b", 0, 0, 0], ["Bi", "4d", "1/3", "2/3", 0], ["Bi", "6g", 0.7416, 0, 0.25]], "relaxed_in": "r²SCAN+rVV10", "starting_structure": "a measured one from the Crystallography Open Database"}, "values": {"replaces": "Bi", "site": ["Bi", "6g", 0.7416, 0, 0.25], "heat_of_solution_from_its_element_eV": 0.39, "chemical_potential_of_the_replaced_atom_for_that_heat_from_its_element_eV": -0.48, "replaces_at_saturation": "La", "heat_of_solution_at_saturation_eV": 0.67, "change_of_volume_Å3_per_solute_atom": -2.6}, "ground_state": {"method": "r²SCAN+rVV10", "program": "dft", "energy_above_hull_meV_per_atom": 0, "magnetic_order": "none"}, "notes_on_the_results": {"notes": ["Its heat of solution on Bi2 is 0.39 eV, counted from fcc In (space group Fm-3m). That is for the growth of the host that favours the solute most, with a chemical potential, counted from the element at 0 K, of −0.48 eV for Bi, in equilibrium with solid LaBi from the Materials Project and solid Hf₂Bi from the Materials Project. The heat would be 0.50 eV on Bi1, 0.56 eV on La and 0.80 eV on Hf, in the growth that favours each. So those differences needn't be site preferences. The In prefers the site of Bi2 to that of La by 0.80 eV where the host is grown poorest in Bi, the site of La to that of Bi2 by 0.31 eV where it is poorest in La, and the site of La to that of Hf by 0.04 eV where it is poorest in Hf. At saturation the heat on La is 0.67 eV, with chemical potentials, counted from the elements at 0 K, of −0.08 eV for In and −2.73 eV for La, in equilibrium with elemental Bi, solid InBi from the Materials Project and solid Hf₂In₅ from the Materials Project. The higher the heat at saturation, the less dissolves.", "With the In on Bi2, relaxing moves the nearest atoms: 2 Hf by 0.05 Å outwards; 5 La by 0.01 Å outwards on average. The In stays on the site, and as nearest neighbours has 2 Hf at 3.05 Å and 5 La at 3.34 to 3.50 Å. By the cell's stress and the host's bulk modulus, each atom of In would shrink the crystal by 2.6 Å³, or 9% of a mean atom's volume. This state has no moments, and no run started with one on the solute.", "On Bi1 the In would change the volume by −3.8 Å³, and has 2 Bi at 3.22 Å and 6 La at 3.51 Å. On La it would change the volume by +0.2 Å³, and has 9 Bi at 3.34 to 3.59 Å and 2 La at 3.76 Å. On Hf it would change the volume by +6.0 Å³, and has 6 Bi at 3.09 Å and 2 Hf at 3.21 Å.", "No site between the atoms was calculated. Each cell was relaxed again after the In had been pushed 0.3 Å off its place, so that no symmetry could hold it. That gained no more than 0.02 eV. A lower form may still have been missed. Zero-point motion and the entropy of vibrations are left out."]}, "run_times": {"this_property": ["Choice of a supercell: 2 s on 16 vCPUs (AMD EPYC).", "r²SCAN+rVV10 single point (18 atoms, 324 k-points): 46 s on 4 vCPUs (AMD EPYC 9R45).", "r²SCAN+rVV10 single point, 6 runs: from 21 s (18 atoms, 324 k-points) to 3.2 min (54 atoms, 108 k-points) on 16 vCPUs (AMD EPYC), summing to 11 min.", "r²SCAN+rVV10 relaxation in a fixed cell, 12 runs (54 atoms, 18 k-points): from 36 s (4 steps) to 3.2 min (7 steps) on 16 vCPUs (AMD EPYC), summing to 19 min.", "Together these used 8.0 vCPU-hours.", "Its runs, timed or not, include those on the perfect crystal, but not any shared ones behind its elements' energies and its competing phases."]}}